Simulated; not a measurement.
{"material": "amorphous SiO₂/largely crystalline HfO₂ with an oxide layer of 50% Dy and 50% Ge", "family": "dipole layers between amorphous silica and largely crystalline hafnia", "design": {"dopant": "Ge", "codopant": "Dy", "share": 50}, "added_cations_1e14_per_cm2": {"Dy": 3.63, "Ge": 3.63}, "method": "Learned potentials made this structure. NEP89 quenched the two films, and PET-MAD relaxed them, and then, with every mass set to 25 u, melted the middle of the stack at 5000 K, held it at 3200 K for 4.5 ps, cooled it to 1400 K in 9 ps and then to 100 K, and relaxed it. r²SCAN in our DFT code at 500 eV (PAW, Γ point, dipole correction) then relaxed it for up to 12 steps, towards 0.12 eV/Å. Atoms tagged 0 stayed where the potentials put them, and those tagged 2 moved as one body. The undoped stacks' and crystalline oxides' values were calculated beforehand in our DFT code, with the same PAW files. A threshold shift is the vacuum step of a blank, which is the same stack with a layer of HfO₂, less this stack's. The learned potential is poor for open 4f shells, so it melted Y in place of Dy, and only the DFT relaxation tells the two apart. There Dy is trivalent, with its 4f electrons held in the core, so their levels are left out of the gap.", "check_against_measurements": "This method missed its check: for six elements, differences between mean shifts were 0.32 V off, where 0.25 was allowed and predicting no change gives 0.44. That supports a large change's direction, and not its size. The other quantities are unchecked. Measured with Dy alone, in other stacks: about −0.25 V from a 1 nm cap, of which an unknown share reached the interface (Van Elshocht et al., Journal of Vacuum Science and Technology B 27, 209, 2009). No measured shift was compared for Ge.", "limits": "There is no silicon channel, gate metal or fixed charge, and the layer was put at the interface by hand. The potentials have no explicit long-range electrostatics. PET-MAD's energies favour large dipoles more than r²SCAN's do, so it probably exaggerates differences between layers. The slab's free faces can set its gap. The melt's height is fixed by an assumed volume for each oxide, which the added thickness mostly repeats.", "note": "This is one small glass. Its step scatters from glass to glass by 0.6 to 1.2 V, depending on the layer, so only the mean of many is a prediction. A state's shares are as our DFT code divides it among the atoms, and another division would give other shares.", "caution": "Some of these results are doubtful; see the notes after them.", "zero_of_the_shifts": "The blank only adds HfO₂ to HfO₂, which should shift nothing, yet its vacuum step lies 0.26 ± 0.05 V from that of the stack with no layer, for an unknown cause. So the zero of these shifts is unsure by about that much, and those from the blank were mostly more negative than the measured ones. This layer's mean shift is negative from the blank and positive from the stack with no layer, so the calculation doesn't show which way it moves a threshold.", "threshold_shift_of_all_cells_V": {"mean": -0.188, "standard_error": 0.068, "cells": 127, "mean_from_the_stack_with_no_layer": 0.074}, "r2SCAN": {"vacuum_step_hafnia_less_silica_eV": -1.998, "slab_gap_eV": 4.264, "highest_filled_state_shares": {"Si": 0.04, "O": 0.95, "Hf": 0.0, "Dy": 0.01, "Ge": 0.0}, "lowest_empty_state_shares": {"Si": 0.0, "O": 0.5, "Hf": 0.46, "Dy": 0.01, "Ge": 0.02}, "threshold_shift_V": 0.49, "largest_force_left_eV_per_angstrom": 0.709, "dopants": {"Dy": {"effective_coordination_number": 4.83, "oxygen_bond_angstrom": 2.248, "share_of_its_oxygens_on_Si": 0.6, "share_of_its_oxygens_on_Hf": 0.45}, "Ge": {"effective_coordination_number": 3.96, "oxygen_bond_angstrom": 1.754, "share_of_its_oxygens_on_Si": 0.33, "share_of_its_oxygens_on_Hf": 0.47}}, "Si_O_Si_bridges": 40, "oxygens_on_one_Si": 16, "O_O_bonds": 0}, "structure_from_the_learned_potentials": {"cell_angstrom": [10.5, 10.5, 29.0], "elements": "Si O O O O O O Si O Si O O Si O Si Si O O O O O O O Si O Si Si Si O Si O O Si O Si O O O Si Si O O O O O O Si Si O O O O O O Si Si O O O O O Si Si O O O O Si O Si O Si O Hf Hf O Hf Hf Hf O O Hf Hf O O Hf Hf O Hf O O O O O O O Hf O Hf Hf O O O Hf O O O O O O Hf O O Hf O O O Hf O O O Hf O O O Hf O Hf O O O O O O O Hf Hf O Hf Hf O O O O O Dy O Dy Ge O Dy O O Ge Ge O O O O Dy O O O O O Ge", "tags": "0001010101010001011001101010100111000001011010011110001100101100101111101222212122212212112121222111122122112211111112222221122111212121122121111111111111111111111111", "positions_angstrom": [[4.192, 7.309, 6.154], [10.113, 2.678, 6.83], [5.676, 0.878, 5.032], [6.79, 2.734, 11.028], [7.445, 2.252, 6.538], [4.383, 5.262, 11.832], [2.158, 2.069, 6.309], [5.243, 4.831, 13.104], [2.629, 6.923, 5.927], [9.923, 1.046, 14.237], [1.363, 6.406, 8.255], [3.797, 3.335, 9.973], [7.486, 5.762, 8.489], [6.693, 7.176, 8.376], [5.198, 10.013, 5.852], [8.671, 0.272, 9.656], [8.448, 8.192, 6.288], [7.44, 5.14, 9.979], [1.602, 7.78, 10.77], [10.499, 6.681, 5.887], [5.989, 3.708, 5.165], [5.036, 0.932, 10.43], [2.313, 5.341, 10.38], [3.377, 1.341, 7.105], [1.73, 1.873, 10.817], [1.363, 6.176, 6.627], [0.679, 0.815, 11.452], [5.959, 2.256, 5.915], [1.01, 8.138, 16.361], [1.162, 3.162, 6.991], [6.44, 9.789, 6.873], [9.084, 3.965, 11.574], [1.254, 6.412, 9.878], [10.141, 0.228, 10.358], [8.837, 1.728, 7.135], [5.156, 6.067, 5.795], [8.263, 9.516, 8.691], [6.666, 4.734, 7.535], [5.213, 7.354, 8.993], [9.885, 5.377, 11.825], [4.788, 8.552, 5.248], [5.951, 0.681, 12.792], [4.734, 5.819, 9.372], [4.737, 2.256, 7.015], [7.612, 0.291, 10.85], [1.644, 3.34, 8.546], [6.424, 5.077, 5.941], [9.211, 5.602, 16.854], [5.969, 4.517, 18.279], [9.949, 2.266, 15.285], [2.682, 6.205, 14.582], [8.926, 6.031, 7.805], [8.643, 1.626, 8.743], [3.774, 10.405, 6.521], [6.346, 1.208, 11.278], [7.524, 4.13, 11.252], [4.245, 7.67, 7.752], [7.83, 5.786, 5.44], [5.063, 8.381, 10.169], [1.404, 4.589, 6.304], [8.959, 6.441, 12.553], [1.736, 8.439, 12.283], [8.938, 6.659, 6.295], [8.978, 0.225, 6.523], [0.082, 1.46, 12.787], [2.813, 1.052, 8.602], [10.302, 5.943, 10.349], [2.534, 2.417, 9.533], [0.671, 4.969, 12.707], [3.848, 4.924, 10.36], [5.431, 6.011, 14.177], [8.029, 9.513, 7.081], [2.896, 4.474, 18.023], [9.559, 1.498, 23.541], [4.311, 9.331, 22.44], [0.812, 7.892, 23.964], [6.06, 1.496, 23.541], [7.835, 8.294, 18.743], [9.559, 6.747, 23.54], [0.911, 6.649, 19.444], [2.561, 8.215, 22.147], [7.809, 9.334, 22.443], [2.56, 6.744, 23.537], [4.348, 4.33, 20.4], [0.806, 5.452, 23.906], [0.81, 4.081, 22.438], [9.614, 5.588, 19.847], [7.805, 5.454, 23.913], [4.493, 8.191, 18.232], [4.057, 6.707, 19.641], [7.811, 2.646, 23.967], [4.537, 3.421, 13.529], [6.06, 2.967, 22.152], [7.759, 4.332, 20.266], [7.811, 7.896, 23.968], [4.309, 7.893, 23.966], [7.808, 4.084, 22.441], [4.341, 9.187, 16.452], [1.278, 5.021, 14.54], [6.042, 0.399, 19.801], [7.738, 9.596, 20.278], [2.56, 2.964, 22.146], [4.308, 2.643, 23.966], [0.658, 8.29, 18.302], [7.805, 0.205, 23.916], [9.548, 0.245, 21.956], [9.212, 1.848, 18.127], [9.181, 4.431, 18.079], [0.812, 2.643, 23.965], [2.555, 0.24, 21.955], [2.536, 0.079, 19.763], [8.034, 6.874, 20.154], [0.744, 4.293, 20.305], [5.014, 0.566, 16.794], [9.348, 6.909, 17.903], [3.98, 0.859, 18.643], [8.542, 0.32, 13.772], [0.81, 9.331, 22.439], [9.558, 8.219, 22.152], [6.055, 0.244, 21.956], [0.806, 0.202, 23.908], [4.31, 4.082, 22.438], [2.556, 5.49, 21.954], [7.985, 5.582, 15.892], [2.536, 8.944, 18.542], [6.06, 6.744, 23.54], [6.054, 5.493, 21.954], [5.969, 5.715, 19.907], [7.785, 1.601, 20.168], [6.166, 9.589, 18.242], [4.31, 0.202, 23.911], [1.024, 1.302, 19.07], [6.061, 8.218, 22.152], [4.427, 9.553, 20.331], [9.547, 5.494, 21.955], [7.626, 2.962, 18.692], [9.651, 0.536, 19.698], [9.559, 2.969, 22.152], [2.56, 1.495, 23.538], [2.581, 5.274, 19.841], [4.309, 5.451, 23.91], [3.782, 1.194, 15.359], [6.248, 7.131, 18.448], [0.689, 9.537, 20.27], [1.66, 10.05, 11.835], [4.184, 7.716, 14.747], [4.301, 6.57, 16.866], [3.937, 9.83, 11.07], [4.477, 4.865, 17.296], [6.207, 1.711, 18.177], [0.394, 2.768, 17.12], [9.502, 9.514, 18.315], [0.14, 5.138, 16.216], [6.882, 10.367, 14.095], [0.059, 8.68, 14.986], [2.094, 3.326, 15.207], [6.311, 8.708, 14.038], [8.955, 8.159, 15.182], [6.799, 4.713, 12.602], [7.606, 6.81, 14.105], [3.281, 8.441, 12.776], [0.704, 8.024, 13.435], [4.828, 3.597, 16.173], [0.38, 10.396, 14.914], [6.59, 0.592, 15.632], [3.771, 2.865, 14.987]]}, "structure_after_r2SCAN": {"cell_angstrom": [10.5, 10.5, 29.0], "elements": "Si O O O O O O Si O Si O O Si O Si Si O O O O O O O Si O Si Si Si O Si O O Si O Si O O O Si Si O O O O O O Si Si O O O O O O Si Si O O O O O Si Si O O O O Si O Si O Si O Hf Hf O Hf Hf Hf O O Hf Hf O O Hf Hf O Hf O O O O O O O Hf O Hf Hf O O O Hf O O O O O O Hf O O Hf O O O Hf O O O Hf O O O Hf O Hf O O O O O O O Hf Hf O Hf Hf O O O O O Dy O Dy Ge O Dy O O Ge Ge O O O O Dy O O O O O Ge", "tags": "0001010101010001011001101010100111000001011010011110001100101100101111101222212122212212112121222111122122112211111112222221122111212121122121111111111111111111111111", "positions_angstrom": [[4.192, 7.309, 6.154], [10.113, 2.678, 6.83], [5.676, 0.878, 5.032], [6.586, 2.74, 10.901], [7.445, 2.252, 6.538], [4.498, 5.202, 11.752], [2.158, 2.069, 6.309], [5.286, 4.654, 13.014], [2.629, 6.923, 5.927], [9.86, 0.912, 14.14], [1.363, 6.406, 8.255], [3.795, 3.317, 9.963], [7.486, 5.762, 8.489], [6.693, 7.176, 8.376], [5.198, 10.013, 5.852], [8.735, 0.263, 9.633], [8.448, 8.192, 6.288], [7.491, 5.15, 9.988], [1.39, 7.754, 10.673], [10.499, 6.681, 5.887], [5.989, 3.708, 5.165], [5.046, 0.72, 10.292], [2.388, 5.426, 10.388], [3.377, 1.341, 7.105], [1.693, 1.895, 10.783], [1.363, 6.176, 6.627], [0.79, 0.707, 11.364], [5.959, 2.256, 5.915], [0.881, 7.922, 16.172], [1.162, 3.162, 6.991], [6.44, 9.789, 6.873], [9.052, 3.637, 11.394], [1.213, 6.342, 9.866], [10.216, 0.119, 10.295], [8.837, 1.728, 7.135], [5.156, 6.067, 5.795], [8.263, 9.516, 8.691], [6.666, 4.734, 7.535], [5.213, 7.354, 8.993], [10.157, 4.772, 11.801], [4.788, 8.552, 5.248], [5.924, 0.545, 12.637], [4.774, 5.786, 9.305], [4.737, 2.256, 7.015], [7.7, 0.384, 10.843], [1.644, 3.34, 8.546], [6.424, 5.077, 5.941], [9.136, 5.354, 16.686], [5.83, 4.24, 18.096], [9.81, 2.218, 15.077], [2.412, 5.956, 14.319], [8.926, 6.031, 7.805], [8.643, 1.626, 8.743], [3.774, 10.405, 6.521], [6.316, 1.168, 11.113], [7.516, 4.012, 11.135], [4.245, 7.67, 7.752], [7.83, 5.786, 5.44], [5.1, 8.27, 10.262], [1.404, 4.589, 6.304], [9.607, 5.563, 13.144], [1.663, 8.416, 12.126], [8.938, 6.659, 6.295], [8.978, 0.225, 6.523], [0.152, 1.193, 12.746], [2.813, 1.052, 8.602], [10.343, 5.729, 10.47], [2.538, 2.394, 9.516], [1.001, 4.077, 12.362], [3.884, 4.908, 10.298], [5.439, 5.783, 14.146], [8.029, 9.513, 7.081], [2.742, 4.153, 17.858], [9.443, 1.22, 23.344], [4.195, 9.054, 22.243], [0.697, 7.615, 23.767], [5.944, 1.219, 23.344], [7.714, 8.021, 18.566], [9.443, 6.47, 23.342], [0.798, 6.385, 19.256], [2.445, 7.937, 21.95], [7.693, 9.057, 22.246], [2.445, 6.466, 23.34], [4.221, 4.058, 20.209], [0.691, 5.174, 23.709], [0.694, 3.803, 22.241], [9.496, 5.318, 19.667], [7.689, 5.176, 23.716], [4.373, 7.938, 18.063], [3.924, 6.429, 19.45], [7.695, 2.369, 23.77], [4.56, 3.236, 13.365], [5.945, 2.689, 21.954], [7.645, 4.053, 20.078], [7.696, 7.618, 23.77], [4.194, 7.615, 23.768], [7.693, 3.806, 22.244], [4.23, 8.906, 16.266], [1.024, 4.738, 14.228], [5.927, 0.117, 19.579], [7.617, 9.316, 20.09], [2.444, 2.687, 21.949], [4.192, 2.366, 23.768], [0.547, 8.038, 18.123], [7.689, -0.073, 23.718], [9.432, -0.033, 21.759], [9.154, 1.627, 17.953], [9.034, 4.193, 17.898], [0.697, 2.365, 23.768], [2.44, -0.038, 21.758], [2.431, -0.186, 19.567], [7.932, 6.605, 19.96], [0.616, 4.021, 20.109], [4.911, 0.296, 16.559], [9.258, 6.665, 17.715], [3.9, 0.554, 18.435], [8.506, 0.182, 13.613], [0.695, 9.053, 22.242], [9.443, 7.941, 21.955], [5.94, -0.034, 21.758], [0.691, -0.076, 23.711], [4.194, 3.804, 22.241], [2.441, 5.212, 21.757], [7.902, 5.422, 15.728], [2.42, 8.686, 18.348], [5.944, 6.467, 23.343], [5.938, 5.216, 21.756], [5.841, 5.437, 19.713], [7.671, 1.321, 19.959], [6.067, 9.31, 18.038], [4.195, -0.076, 23.714], [0.943, 1.036, 18.89], [5.945, 7.94, 21.955], [4.326, 9.26, 20.13], [9.432, 5.216, 21.757], [7.517, 2.679, 18.497], [9.553, 0.285, 19.488], [9.444, 2.691, 21.955], [2.444, 1.217, 23.341], [2.451, 5.011, 19.655], [4.194, 5.173, 23.713], [3.755, 0.965, 15.063], [6.116, 6.864, 18.29], [0.589, 9.274, 20.075], [1.886, 10.013, 11.689], [3.992, 7.341, 14.638], [4.116, 6.271, 16.723], [4.34, 9.664, 11.569], [4.32, 4.563, 17.136], [6.116, 1.424, 17.942], [0.342, 2.597, 16.913], [9.388, 9.254, 18.143], [0.05, 4.85, 16.078], [6.88, 10.124, 13.888], [-0.04, 8.596, 14.847], [1.997, 3.123, 15.051], [6.25, 8.503, 13.63], [8.848, 8.025, 14.9], [6.892, 4.624, 12.537], [7.656, 6.536, 13.927], [3.128, 8.159, 12.766], [0.484, 8.211, 13.19], [4.698, 3.33, 15.993], [0.204, 10.322, 15.032], [6.528, 0.23, 15.461], [3.658, 2.659, 14.754]]}, "notes_on_the_results": {"known_limit": "Where our DFT code holds a lanthanide's 4f shell in the core, it uses pslibrary's PAW files with an added f projector. That projector was set by agreement with VASP, so a repeat in VASP isn't wholly independent. "}, "run_times": ["melt and quench of 2 cells with the learned potential PET-MAD, 64 runs (166 atoms): 1,964 to 5,375 s each on 4 vCPUs (AMD EPYC, Intel Xeon).", "r²SCAN relaxation in our DFT code, 128 runs (166 atoms): 105 to 1,311 s each on 16 vCPUs (AMD EPYC, Intel Xeon).", "HSE06 single point in our DFT code, 4 runs (166 atoms): 472 to 553 s each on 16 vCPUs (AMD EPYC)."]}